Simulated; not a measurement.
{"formula": "CsF·2H2O", "space_group": "Pmc2_1", "property": "one free layer's structure and bands, and the energy to peel it off the crystal", "method": {"name": "r²SCAN+rVV10, with HSE06 for the gap that is marked so", "program": "dft", "known_error": "In our tests its exfoliation energies lay within the wide scatter of measurements for three crystals and 35% under the one measurement for a fourth, the gaps of 11 monolayers were on average a fifth narrower than tunnelling spectra give on a substrate (which itself narrows them), and the ionisation energies of three dichalcogenides were within 0.15 eV of the usual values on a substrate, so that with the narrow gaps their affinities came out 0.4 to 0.6 eV too large, while wide-gap BN's ionisation energy was 1.5 eV too small. Those tests were all without HSE06."}, "notes": ["Energies are for each Å² that the layer has in the crystal.", "The layers touch through hydrogen atoms and may be held by hydrogen bonds, which hold none of the crystals in our tests.", "The layer's values leave out spin–orbit coupling.", "The shortest contact between the crystal's layers is H–F.", "The layer was relaxed with about 14 Å of vacuum between its images, keeping its symmetry, and wasn't tested for distortions or unstable vibrations.", "The space group and the ground state are the bulk crystal's, as are the sizes of the errors in the later notes, though their warnings about the method hold for the layer too.", "The remaining notes are on the crystal's structure and ground state.", "The gap in r²SCAN+rVV10 is typically 20 to 30% too narrow, by our tests."], "caution": "Some of these results are doubtful; see the notes after them.", "structure": {"free_layer": {"layer_group_in_its_standard_setting": "pm2_1b", "cell": {"a": 4.184, "b": 7.307, "gamma": 90.0}, "columns": ["element", "x", "y", "height_Å"], "atoms": [["Cs", 0.0, 0.6169, -1.283], ["Cs", 0.0, 0.1169, 1.283], ["O", 0.5, 0.8162, -3.005], ["O", 0.0, 0.2104, -1.823], ["O", 0.0, 0.7104, 1.823], ["O", 0.5, 0.3161, 3.005], ["H", 0.5, 0.889, -3.803], ["H", 0.5, 0.905, -2.249], ["H", 0.1864, 0.1361, -1.586], ["H", 0.8136, 0.1361, -1.586], ["H", 0.1864, 0.6361, 1.586], ["H", 0.8136, 0.6361, 1.586], ["H", 0.5, 0.405, 2.249], ["H", 0.5, 0.389, 3.803], ["F", 0.5, 0.0127, -0.897], ["F", 0.5, 0.5127, 0.897]], "relaxed_in": "r²SCAN+rVV10"}, "bulk_crystal": {"cell": {"a": 4.314, "b": 5.827, "c": 8.589}, "sites": [["Cs", "2a", 0, 0.1121, 0], ["O", "2a", 0, 0.332, 0.3135], ["O", "2b", 0.5, 0.2246, 0.6494], ["H", "2b", 0.5, 0.3115, 0.747], ["H", "2b", 0.5, 0.3446, 0.5694], ["H", "4c", 0.1824, 0.4135, 0.3534], ["F", "2b", 0.5, 0.4523, 0.9212]], "relaxed_in": "r²SCAN+rVV10", "starting_structure": "a guess, made by putting other elements into another crystal's structure, and relaxing or resizing it with learned potentials"}}, "values": {"exfoliation_energy_meV_per_Å2": null, "exfoliation_energy_without_relaxing_the_layer_meV_per_Å2": 106.6, "layer_band_gap_eV": null, "layer_spacing_in_the_crystal_Å": 5.83, "shortest_contact_between_layers_Å": 1.68}, "ground_state": {"method": "r²SCAN+rVV10", "program": "dft", "energy_above_hull_meV_per_atom": 7, "magnetic_order": "none"}, "notes_on_the_results": {"notes": ["As the free layer relaxes it breaks or forms bonds (Cs–F goes from 5.34 to 3.59 Å), so it's no longer the crystal's layer. The state of the free layer is in doubt, since its cell was still changing at our limit on its steps. So the relaxed layer's figures are unreliable, and none is given as a value. Its structure is given as its runs left it.", "The layer changes its shape when it's freed, with atoms moving by up to 2.7 Å.", "In the search for a better stacking of the layers, at least one stacking formed or broke a bond as its atoms relaxed, and is counted as it was before that.", "The layer's gap comes out indirect, with its valence top at S and its conduction bottom at Γ, but by under 0.1 eV, too little for the method to settle.", "In HSE06, by the DFT code, at the same positions and without spin–orbit coupling, the layer's gap is 6.90 eV, direct or nearly so. The crystal's gap in HSE06 is 7.13 eV.", "The lowest empty level lies so near the vacuum's that it may be a diffuse state, which spreads out from the layer's faces. Its depth, and so the gap and the affinity, can depend much on the functional."]}, "run_times": {"this_property": ["r²SCAN+rVV10 single point, 13 runs (16 atoms): from 10 s to 34 s (both of those: 90 k-points) on 4 vCPUs (Intel Xeon), summing to 4.7 min.", "r²SCAN+rVV10 single point, 3 runs (16 atoms, 90 k-points): 6 to 16 s each on 16 vCPUs, summing to 29 s.", "r²SCAN+rVV10 relaxation in a fixed cell, 14 runs (16 atoms): from 8 s (18 k-points, cell with vacuum, 7 steps) to 29 s (18 k-points, cell with vacuum, 19 steps) on 16 vCPUs, summing to 3.4 min.", "r²SCAN+rVV10 single point with band energies, 2 runs (16 atoms, 24 k-points, cell with vacuum): 5 s (bands at 15 k-points) and 11 s (bands at 42 k-points) on 16 vCPUs (AMD EPYC).", "HSE06 single point with band energies (16 atoms, 15 k-points, bands at 1 k-point, cell with vacuum): 13 s on 16 vCPUs (AMD EPYC).", "HSE06 single point (16 atoms, 32 k-points): 14 s on 16 vCPUs (Intel Xeon).", "Together these used 92 vCPU-minutes."]}}